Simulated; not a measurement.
{"formula": "RaAc2MnS5", "space_group": "I4/mcm", "property": "relaxed structure and formation energy", "method": {"name": "r²SCAN+rVV10", "program": "dft", "known_error": "On compounds with a large volume per atom in our tests, it missed measured formation enthalpies by 0.06 eV per atom and volumes by 1.7% on average."}, "notes": ["DFT took every step of the relaxation. No distortion of lower symmetry was looked for, except any that an order of spins or orbitals brings, so the crystal may be unstable against one.", "The values with spin–orbit coupling rest on a further run, with no atom moved and the spins started along c. All the others leave it out.", "The hull is built from a list of measured and predicted phases of these elements, in the same method. Most of those were relaxed by a learned potential and then loosely by DFT, which in a few left the potential's cell as it was.", "In our tests the cohesive energies of 22 transition metals missed by 0.4 eV per atom on average, and a compound carries its elements' errors in proportion.", "A label such as S1 counts that element's sites, in the structure's order.", "Our list of phases has no other structure of this formula, so none was compared.", "Nearly all the compounds of Ra from which the hull is built are copies of like elements' compounds, so a missing competing phase is likelier than usual.", "Radium and actinium have no stable isotopes, so this crystal is radioactive.", "Without a U, the gap in r²SCAN+rVV10 of a compound with moments on an open d shell can be several times too narrow.", "r²SCAN+rVV10 can choose the wrong magnetic order, or give one to a crystal that really has none."], "structure": {"cell": {"a": 8.242, "c": 13.944}, "sites": [["Ra", "4a", 0, 0, 0.25], ["Mn", "4b", 0, 0.5, 0.25], ["Ac", "8h", 0.1625, 0.6625, 0], ["S", "4c", 0, 0, 0], ["S", "16l", 0.1494, 0.6494, 0.3627]], "relaxed_in": "r²SCAN+rVV10", "before_relaxation": {"source": "a guess, made by putting other elements into another crystal's structure, with its cell estimated from like compounds, by learned potentials and a fit to DFT's volumes", "space_group": "I4/mcm", "cell": {"a": 8.357, "c": 14.002}, "sites": [["Ra", "4a", 0, 0, 0.25], ["Mn", "4b", 0, 0.5, 0.25], ["Ac", "8h", 0.1623, 0.6623, 0], ["S", "4c", 0, 0, 0], ["S", "16l", 0.1506, 0.6506, 0.3621]]}}, "values": {"formation_energy_eV_per_atom": -2.244, "energy_above_hull_meV_per_atom": 0, "cohesive_energy_eV_per_atom": 5.38, "band_gap_eV": 1.92, "gap_is_direct": false, "least_direct_gap_eV": 2.2, "density_g_per_cm3": 6.28, "volume_Å3_per_atom": 26.31, "magnetic_order": "antiferromagnetic", "kind_of_order_is_decided_in_this_method": true, "net_moment_μB_per_formula_unit": 0.0, "formation_energy_with_spin_orbit_eV_per_atom": -2.239, "band_gap_with_spin_orbit_eV": 1.88, "dimensions_of_bonding": 3, "is_polar": false, "nearest_neighbours_Å": {"Mn–S": 2.35, "Ac–S": 2.91, "Ra–S": 3.49}, "neighbours": {"Ra": "10 S (2 at 3.49 and 8 at 3.51 Å)", "Mn": "4 S at 2.35 Å [MnS₄ tetrahedron, angles 96 to 117°]", "Ac": "8 S (2 at 2.91, 2 at 3.09 and 4 at 3.21 Å) and 1 Ac at 3.79 Å", "S1": "4 Ac at 3.09 Å and 2 Ra at 3.49 Å", "S2": "1 Mn at 2.35 Å, 3 Ac (1 at 2.91 and 2 at 3.21 Å) and 2 Ra at 3.51 Å"}, "shortest_distances_of_other_pairs_Å": {"Mn–Ac": 3.97}, "lowest_mixture_of_other_formulas": [{"formula": "Ac2S3", "space_group": "Pnma", "share_of_atoms": 0.556, "formation_energy_eV_per_atom": -2.557, "structure_is_by_analogy": true}, {"formula": "RaMnS2", "space_group": "Cmcm", "share_of_atoms": 0.444, "formation_energy_eV_per_atom": -1.762, "structure_is_by_analogy": true}], "energy_above_that_mixture_meV_per_atom": -40}, "notes_on_the_results": {"notes": ["Through its 10 S, Ra shares faces with 8 Ac, edges with 4 Ra and 4 Mn, and corners with 2 Ra and 8 Ac. Through its 4 S, Mn shares edges with 4 Ra and 4 Ac, and corners with 4 Ac. Through its 8 S, Ac shares faces with 4 Ra and 5 Ac, edges with 2 Mn, and corners with 4 Ra, 2 Mn and 2 Ac.", "The formation energy is relative to bcc Ra, antiferromagnetic δ-Mn (lower in r²SCAN+rVV10 than its usual form), fcc Ac and orthorhombic S₈.", "The relaxed crystal is itself among the listed phases, one built by analogy with a form of BaLa₂MnS₅.", "The band gap is indirect, from Γ to the zone-boundary point k = (0, 0, 1). The least direct gap lies at the zone-boundary point k = (0.5, 0.5, 0). Here k is in the reciprocal axes of the conventional cell."]}, "run_times": {"relaxation_and_ground_state": ["r²SCAN+rVV10 single point, 5 runs (18 atoms, spin-polarised): from 55 s (3×3×3 k-mesh, light settings) to 2.3 min (3×3×3 k-mesh) on 4 vCPUs (Intel Xeon), summing to 6.5 min.", "r²SCAN+rVV10 single point, 7 runs (spin-polarised): from 38 s (36 atoms, 16 k-points, light settings) to 2.2 min (18 atoms, 5×5×5 k-mesh) on 16 vCPUs (Intel Xeon), summing to 7.8 min.", "r²SCAN+rVV10 relaxation (18 atoms, 3×3×3 k-mesh, spin-polarised, 5 steps): 2.1 min on 16 vCPUs (Intel Xeon).", "r²SCAN+rVV10 single point with band energies, 3 runs (18 atoms, spin-polarised): from 89 s (16 k-points, bands at 9 k-points) to 2.5 min (5×5×5 k-mesh, bands at 29 k-points) on 16 vCPUs (Intel Xeon), summing to 6.2 min.", "r²SCAN+rVV10+SOC single point with band energies (18 atoms, 16 k-points, bands at 9 k-points): 2.8 min on 16 vCPUs (Intel Xeon).", "Together these used 5.4 vCPU-hours."]}}